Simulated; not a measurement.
{"material": "amorphous As₄₆Te₅₄", "family": "infrared chalcogenide glasses", "design": {"base": "Te", "second": "As", "second_percent": 46, "third": null, "third_percent": 0, "fourth": null, "fourth_percent": 0}, "nominal_atomic_percent": {"As": 46.0, "Te": 54.0}, "method": "A learned potential (a NEP) made 4 melts of about 100 atoms at 1400 K. The DFT code then cooled them on r²SCAN+rVV10's own forces, from 1200 to 300 K at 14 K/ps under 0.3 GPa, at Γ, with large-core PAW datasets, a cutoff of 300 eV, a smearing of 0.15 eV, steps of 12 fs and a loose convergence of the electrons. It then relaxed the atoms and the volume at 0 K, with its usual datasets. The load was chosen to bring six trial glasses near their measured densities when a learned potential cooled them. So fast a quench leaves more disorder than a real glass has, and the composition may really crystallise or unmix. The DFT code calculated the cells in r²SCAN+rVV10 at Γ, without spin. A cell counts as relaxed if no force is over 0.15 eV/Å. A learned potential proposes how the ions follow a strain or a field, and directions in which it slides are pinned. That can leave one cell's modulus a fifth too high. The moduli are Voigt's averages, an upper bound. Neighbours are counted within 0.4 Å of the sum of their covalent radii but not across four-membered rings, and their means are over the atoms. The mean bond length averages each kind of bond's median. The formation energy is from the elements' crystals, in the same build and at the same cutoff but on their own k-meshes, with no correction. The electrons' responses are plain r²SCAN's. ε∞ and the Born charges are by perturbation theory, on a shifted 2×2×2 mesh. The spectrum is the DFT code's, of independent electrons on a 2×2×2 mesh, with the empty bands raised by HSE06's shift. Tauc's line is fitted where α is 100,000 to 400,000 per cm. The index is at 1550 nm, from that spectrum alone. The index leaves out the defects' absorption, below the Tauc gap or under 0.25 eV in r²SCAN. From that cut up to the foot of the range of Tauc's fit, or to 0.2 eV above the cut if that is higher, ε₂ is capped by a curve of Tauc's form, (1 − cut/E)², which is scaled to meet the spectrum there, so that ε₂ falls to zero with no step. That shape is a choice. The index's standard error holds the cut and the cap still. A nearly gapless cell's index can be a fifth from the others'. In plain r²SCAN the mean gap of the cells is 0.62 eV at Γ, but 0.50 eV on the spectrum's mesh, so a gap at Γ can overstate a cell's band gap.", "check_against_measurements": "None of these values has been checked against measurements.", "density_g_per_cm3": {"mean": 5.232, "standard_error": 0.021, "cells": 4}, "youngs_modulus_gpa": null, "refractive_index": {"mean": 3.995, "standard_error": 0.037, "cells": 4}, "static_dielectric_constant": {"mean": 20.262, "standard_error": 0.485, "cells": 4}, "tauc_gap_ev": {"mean": 0.807, "standard_error": 0.026, "cells": 4}, "mean_coordination": {"mean": 2.5, "standard_error": 0.0, "cells": 4}, "mean_bond_length_angstrom": {"mean": 2.626, "standard_error": 0.001, "cells": 4}, "formation_energy_ev_per_atom": {"mean": 0.116, "standard_error": 0.001, "cells": 4}, "reuss_lower_bound_on_youngs_modulus_gpa": null, "neighbours": {"As": {"As": {"number": 1.435, "median_distance_angstrom": 2.488}, "Te": {"number": 1.565, "median_distance_angstrom": 2.642}}, "Te": {"As": {"number": 1.333, "median_distance_angstrom": 2.642}, "Te": {"number": 0.741, "median_distance_angstrom": 2.794}}}, "spectrum": {"note": "Near and below the gap it includes the defect states that so fast a quench leaves. There one cell's transition can dominate, and so coarse a mesh can exaggerate it.", "photon_energy_ev": [0.3, 0.8, 1.3, 1.8, 2.3, 2.8, 3.3, 3.8], "epsilon_2": [0.0, 0.313, 5.469, 10.939, 14.506, 15.356, 14.598, 13.06]}, "each_cells_hse06_gap_between_levels_at_gamma_ev": [0.85, 0.912, 0.926, 0.942], "hse06_shift_of_the_spectrum_ev": 0.34, "each_cells_refractive_index": [4.024, 3.931, 4.084, 3.94], "notes_on_the_results": {"why_null": "Values of youngs_modulus_gpa and reuss_lower_bound_on_youngs_modulus_gpa that aren't known to be sound are left out.", "remarks": ["HSE06's highest filled and lowest empty levels at Γ may be a defect's.", "HSE06's shift is how much further apart it puts the six levels on each side of the gap, on average, than r²SCAN does.", "Tauc's line is fitted to the cells' mean r²SCAN spectrum of independent electrons, raised by HSE06's shift, where α is 100,000 to 400,000 cm⁻¹.", "The cells that have a spectrum have a mean density of 5.232 g/cm³.", "The index depends on the place and the shape of its cut. With a linear ramp from 0.2 eV below the cut to 0.2 eV above it, in place of the cap, it would be 4.048."]}, "run_times": ["melt and quench on a learned NEP in LAMMPS, and an anneal on PET-MAD-S 1.6, of which only 4 hot melts are used here, 6 runs (100 atoms): 926 to 1,060 s each on 4 vCPUs (AMD EPYC).", "r²SCAN+rVV10 dynamics in the DFT code, for one of a quench's four stages, 16 runs (100 atoms): 154 to 243 s each on one H100.", "r²SCAN+rVV10 relaxation, 4 runs (100 atoms): 200 to 348 s each on 8 vCPUs (Intel Xeon).", "r²SCAN optical spectrum and HSE06 levels in the DFT code, 4 runs (100 atoms): 124 to 478 s each on 16 vCPUs (AMD EPYC, Intel Xeon).", "r²SCAN+rVV10 elastic constants in the DFT code, with the ions' moves proposed by the learned potential PET-MAD-S 1.6, 4 runs (100 atoms): 208 to 424 s each on 16 vCPUs (AMD EPYC, Intel Xeon).", "r²SCAN response to a field in the DFT code, 4 runs (100 atoms): 22 to 36 s each on one H100.", "r²SCAN+rVV10 force constants in the DFT code, along moves proposed by the learned potential PET-MAD-S 1.6, 4 runs (100 atoms): 155 to 231 s each on 16 vCPUs (AMD EPYC, Intel Xeon)."]}